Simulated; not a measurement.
{"formula": "VSbO2Cl", "space_group": "P2_1/m", "property": "refractive index and optical absorption", "method": {"name": "r²SCAN+U by independent particles, moved to HSE06's gap, without excitons, local fields, phonons or spin–orbit coupling", "program": "dft", "known_error": "We have no test on magnets, and in our tests on 54 other crystals with direct gaps over 1.2 eV, it missed the refractive index measured below the gap by 3% on average."}, "notes": ["In a magnet one shift for all transitions is crude, and those within an ion's own shell, which colour many such crystals, are missing. If p, d or f levels of Sb form a band edge, spin–orbit coupling mixes them, which can brighten a weak or forbidden transition, though not one that parity forbids, and can shrink the spread between polarisations.", "HSE06 can hold up moments and open a false gap in a compound that is really a metal, as many with one d electron or a mixed valence are.", "The onsets share the error of HSE06's gap. In our tests on seven magnetic oxides of Ti or V, HSE06's gap was 0.9 to 2.2 eV wider than the measured one.", "Coordinates of k are in the reciprocal axes of the conventional cell.", "The remaining notes are on the crystal's structure and ground state.", "In our tests on oxides, the gap in r²SCAN with a U missed measured ones by 0.5 eV on average, and was about as often too wide as too narrow.", "r²SCAN+U can choose the wrong magnetic order, or give one to a crystal that really has none."], "structure": {"cell": {"a": 5.127, "b": 4.22, "c": 7.383, "beta": 94.45}, "sites": [["V", "2e", 0.0261, 0.25, 0.3741], ["Sb", "2e", 0.2241, 0.25, 0.9046], ["O", "2e", 0.0136, 0.25, 0.6652], ["O", "2e", 0.932, 0.25, 0.0842], ["Cl", "2e", 0.5043, 0.25, 0.3301]], "relaxed_in": "r²SCAN+U (U = 1 eV on V)", "starting_structure": "a calculated one from the Open Quantum Materials Database"}, "values": {"refractive_index_at_long_wavelengths": 2.22, "electronic_permittivity": 4.93, "refractive_index_at_589_nm": 2.33, "refractive_index_at_589_nm_by_polarisation": {"nearly perpendicular to the bc plane": 2.24, "at 5° from c": 2.37, "along b": 2.38}, "birefringence_at_long_wavelengths": 0.119, "birefringence_at_589_nm": 0.141, "abbe_number": null, "onset_of_direct_absorption_at_1_per_μm_eV": 2.5, "onset_above_band_gap_eV": 0.32, "onset_of_direct_absorption_at_10_per_μm_eV": 3.96, "direct_absorption_at_589_nm_per_μm": 0, "efficiency_of_an_ideal_solar_cell_0.5_μm_thick_by_direct_absorption_percent": 10.5}, "ground_state": {"method": "r²SCAN+U", "program": "dft", "energy_above_hull_meV_per_atom": 190, "magnetic_order": "antiferromagnetic"}, "notes_on_the_results": {"notes": ["Every transition is moved up by 0.75 eV, which makes the least direct gap 2.42 eV, as in HSE06. The band gap in HSE06 is 2.18 eV, and without phonons nothing is absorbed between the two.", "The transition across r²SCAN+U's least direct gap, at a point near k = (0.49, 0.33, 0.07), is weak: its Kane energy 2|p|²/m is 0.08 eV, as a mean over polarisations. The first transition at that point whose mean Kane energy is 1 eV or more lies 2.51 eV higher.", "Some polarisation reaches 1 per μm at 2.44 eV, and at 2.60 eV all of them do, a spread of 0.16 eV. The first polarisation lies at 23° from c and the last at 22° from a, 85° apart.", "Up to 9 eV, the mean ε₂, smoothed by 0.1 eV, has peaks of 1.0 at 3.5 eV and 6.8 at 7.1 eV.", "The mean index rises by 0.1295 from 656 to 486 nm, for an Abbe number of 10.3, which doesn't count, since the crystal absorbs at or near those wavelengths.", "Sunlight (AM1.5G) offers 11.0 mA/cm² above the band gap of 2.18 eV, of which a film 500 nm thick on a mirror, with no reflection at its front, absorbs 6.1 by direct transitions. With only the radiative loss of a perfect absorber with that gap, a film's efficiency would be 10.5%."]}, "run_times": {"this_property": ["HSE06 single point with band energies (10 atoms, 48 k-points, bands at 9 k-points, spin-polarised): 57 s on 16 vCPUs (Intel Xeon).", "r²SCAN+U single point with independent-particle optics (10 atoms, 240 k-points, 120-point k-mesh for the optics, 91 bands, k·p interpolation between the k-points, spin-polarised): 25 s on 16 vCPUs (AMD EPYC).", "r²SCAN+U single point with independent-particle optics (10 atoms, 240 k-points, 1 k-point for the optics, 26 empty bands, spin-polarised): 64 s on 16 vCPUs (Intel Xeon).", "Together these used 39 vCPU-minutes."]}}